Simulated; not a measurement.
{"formula": "CoTh6Cl15", "space_group": "Im-3m", "property": "electric field gradients and quadrupole couplings", "method": {"name": "r²SCAN+rVV10", "program": "dft", "known_error": "In our tests on 74 crystals, 83 quadrupole couplings of various elements lay typically 10% from the measured ones, and within 25% four times in five, though small ones can be far off."}, "notes": ["The gradients are for atoms at rest. Vzz is the tensor's principal value of largest size. A coupling is the size of eQVzz/h, for the isotope's tabulated quadrupole moment Q (Stone, IAEA, INDC(NDS)-0833, 2021). A site's number counts its element's sites in the structure's order.", "Spin–orbit coupling is left out, which can move the gradients at and beside Th. In our tests it moved some heavy elements' by next to nothing, and Bi's in Bi₂Se₃ by over half.", "We haven't compared a gradient at Th with measurement, so the known error doesn't cover it.", "The remaining notes are on the crystal's structure and ground state.", "With spin–orbit coupling a gap in r²SCAN+rVV10 is usually too narrow, so it needn't be nearer the real one than the gap without."], "caution": "The crystal's structure or ground state is in some doubt; see the notes after the results.", "structure": {"cell": {"a": 11.107}, "sites": [["Co", "2a", 0, 0, 0], ["Th", "12e", 0.2461, 0, 0], ["Cl", "6b", 0, 0.5, 0.5], ["Cl", "24h", 0, 0.2512, 0.2512]], "relaxed_in": "r²SCAN+rVV10", "starting_structure": "a calculated one from the Alexandria database"}, "values": {"sites": {"Co": {"Vzz_1e21_V_per_m2": 0.0}, "Th": {"Vzz_1e21_V_per_m2": -17.4, "asymmetry": 0.0, "isotope": "229Th", "quadrupole_coupling_size_MHz": 1305, "highest_NQR_line_MHz": 392}, "Cl1": {"Vzz_1e21_V_per_m2": 5.58, "asymmetry": 0.0, "Vzz_axis": "along ⟨100⟩ (towards a neighbouring Th)", "isotope": "35Cl", "quadrupole_coupling_size_MHz": 11.0, "highest_NQR_line_MHz": 5.51}, "Cl2": {"Vzz_1e21_V_per_m2": -2.33, "asymmetry": 0.28, "Vzz_axis": "along ⟨100⟩", "isotope": "35Cl", "quadrupole_coupling_size_MHz": 4.59, "highest_NQR_line_MHz": 2.33}}}, "ground_state": {"method": "r²SCAN+rVV10", "program": "dft", "energy_above_hull_meV_per_atom": 0, "magnetic_order": "none"}, "notes_on_the_results": {"notes": ["By Löwdin's projections, Cl1's p orbital along the axis of Vzz holds 1.71 electrons, and the two across it 1.86 each on average; Cl2's p orbital along the axis of Vzz holds 1.84 electrons, and the two across it 1.76 each on average. These counts move charge from anions to cations, so they compare only between sites with like neighbours, and to about 0.03 electron. In our tests an imbalance of under 0.2 electron followed the gradient poorly.", "The remaining notes are on the crystal's structure and ground state.", "At its size, the gap in r²SCAN+rVV10 is typically 20 to 40% too narrow, by our tests, and can be under half the real one."]}, "run_times": {"this_property": ["r²SCAN+rVV10 single point with electric field gradients (22 atoms, 4×4×4 k-mesh): 54 s on 4 vCPUs (Intel Xeon).", "r²SCAN+rVV10 single point (22 atoms, 4×4×4 k-mesh): 62 s on 4 vCPUs (Intel Xeon).", "Together these used 7.7 vCPU-minutes."]}}